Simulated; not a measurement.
{"formula": "Sc5Ni2Si", "space_group": "I4/mcm", "property": "electric field gradients and quadrupole couplings", "method": {"name": "r²SCAN", "program": "our DFT code", "known_error": "In our tests on 74 crystals, 83 quadrupole couplings of various elements lay typically 10% from the measured ones, and within 25% four times in five, though small ones can be far off."}, "notes": ["The gradients are for atoms at rest. Vzz is the tensor's principal value of largest size. A coupling is the size of eQVzz/h, for the isotope's tabulated quadrupole moment Q (Stone, IAEA, INDC(NDS)-0833, 2021). A site's number counts its element's sites in the structure's order.", "The gradient at Ni is less sure than the known error says. In our repeats of gradients over 0.3 × 10²¹ V/m² that passed our other checks, our DFT code's and VASP's sizes differed by over a quarter at 17 of 48 sites of Ni and 12 of 44 of Ir, against 4% of all others."], "caution": "Some of these results are doubtful; see the notes after them.", "values": {"sites": {"Sc1": {"Vzz_1e21_V_per_m2": 1.42, "asymmetry": 0.0, "Vzz_axis": "along c (towards a neighbouring Si)", "isotope": "45Sc", "quadrupole_coupling_size_MHz": 7.56, "highest_NQR_line_MHz": 1.62}, "Sc2": {"Vzz_1e21_V_per_m2": -0.94, "asymmetry": 0.03, "Vzz_axis": "at 63° to its shortest bond (to Ni)", "isotope": "45Sc", "quadrupole_coupling_size_MHz": 5.0, "highest_NQR_line_MHz": 1.07}, "Ni": {"Vzz_1e21_V_per_m2": -3.95, "asymmetry": 0.92, "isotope": "61Ni", "quadrupole_coupling_size_MHz": 15.5, "highest_NQR_line_MHz": 8.75}, "Si": {"Vzz_1e21_V_per_m2": -0.01}}}, "structure": {"cell": {"a": 6.988, "c": 12.148}, "sites": [["Sc", "4c", 0, 0, 0], ["Sc", "16l", 0.1609, 0.6609, 0.144], ["Ni", "8h", 0.372, 0.872, 0], ["Si", "4a", 0, 0, 0.25]], "relaxed_in": "r²SCAN", "starting_structure": "a calculated one from the Alexandria database"}, "ground_state": {"method": "r²SCAN", "program": "our DFT code", "energy_above_hull_meV_per_atom": 36, "magnetic_order": "none"}, "notes_on_the_results": {"notes": ["At Ni and Si, a coarser mesh of k-points may change the gradient by up to a quarter, or by 0.04 × 10²¹ V/m² where it is small.", "At Si the asymmetry comes out as 0.00. Only Vzz is given as a value, and it shows only that the gradient is near zero, since in a metal so small a one may be mostly the k-mesh's noise.", "Where the asymmetry is near 1, Vzz's sign and axis say little."]}, "run_times": {"this_property": ["Our DFT code, r²SCAN single point with electric field gradients (16 atoms, 9×9×9 k-mesh): 15 s on 16 vCPUs (AMD EPYC).", "Our DFT code, r²SCAN single point with electric field gradients (16 atoms, 288 k-points): 30 s on 4 vCPUs (AMD EPYC).", "Together these used 6.0 vCPU-minutes."]}}